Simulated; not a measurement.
{"property": "adsorption energy", "adsorbate": "SiMe2(NMe2)2", "adsorbate_name": "bis(dimethylamino)dimethylsilane", "adsorbate_formula": "C6H18N2Si", "surface": "bare θ-TaN(0001), ending in Ta", "definition": "The energy of the slab with one adsorbate, less those of the relaxed clean slab and the free adsorbate, so that a negative one means binding. It has no zero-point, thermal or spin–orbit term.", "method": "Plane-wave PAW DFT, with a dipole correction and Gaussian smearing of 0.2 eV, extrapolated to none. r²SCAN+rVV10 relaxed the slabs at a cutoff of 570 eV with a shifted 2×2 mesh, and their energies are single points with a shifted 3×3 mesh. rev-vdW-DF2 and vdW-DF2 each relaxed the lowest structure and its references again, with no search of its own (so a looser form may be lower in it) and with the slab scaled to its own lattice, at 510 eV (570 for vdW-DF2). The free adsorbate is in a box, at Γ with 0.01 eV of smearing, relaxed from a conformer that the learned potential OrbMol chose. The DFT code's cutoffs are the middle of a smooth edge, and its single points have its search for lower electronic states. The slab's runs have no spin.", "slab": "The slab was cut from the bulk crystal, with 7 atomic layers, and Ta outermost on both sides. The lowest 3 are held at the bulk's places. Its cell has 48 Ta and 36 N, and one adsorbate on one side, which is 1.12 per nm².", "search": "The learned potential PET-MAD with D3 and another learned potential proposed poses from 240 starts and 48 further moves. DFT took a few steps in 10 trials, and went on to relax 5. The search was for the whole molecule, and didn't look for its reactions, whose products may lie much lower. Starts were put in contact, so a barrier may lie between the gas and a structure here.", "known_errors": "Against 5 measured energies of small molecules on RuO₂, IrO₂ and TiN, r²SCAN+rVV10 failed our check. It missed them by 0.47 eV on average (41% of their mean), mostly binding too strongly. The other methods' errors in the energies were 31% in rev-vdW-DF2, 17% in vdW-DF2 and 36% in RPBE. None of those adsorbates had Si. Against the RPA on its own structures, on Cu, Ru, Mo and TiN, r²SCAN+rVV10 bound molecules more strongly by 0.42 eV on average (44%, in 38 cases), and atoms and radicals by 0.45 eV (12%, in 17). rev-vdW-DF2 did so by 21% and 13%. In 70 random cases, two searches that were at least as thorough as this one differed by over 0.05 eV in five (by up to 1.2 eV, or about 50%), and in a sixth only one of them found a minimum with the molecule whole. So a lower structure is missed in a few per cent or more. In 25 cases, 1.3 to 2 times the area moved the energy by 0.02 eV on average (1%), and 0.19 at most. On ten metallic faces two more held layers moved CO's and O's energies by 0.06 eV on average (2%), and by 0.13 at most.", "notes": ["θ-TaN has the structure of WC, and isn't the usual hexagonal phase, ε. Barrier films are mostly cubic or amorphous.", "The energies here count from a higher, metastable form."], "adsorption_energy_eV": {"r²SCAN+rVV10": -2.05, "rev-vdW-DF2": -1.64, "vdW-DF2": -0.72}, "agreement": "The 3 functionals agree on the sign. They span 1.33 eV, or 65% of r²SCAN+rVV10's value.", "lower_product_from_another_start": {"about": "So in r²SCAN+rVV10 the whole adsorbate is at best metastable. The barrier to this wasn't calculated and may be high, and other products may lie lower.", "binding": "It is split into C4H12NSi (bonded to the surface's Ta) and C2H6N (bonded to the surface's Ta). Within the adsorbate 1 Si–N bond opened.", "energy_from_the_same_zero_eV": {"r²SCAN+rVV10": -3.48, "rev-vdW-DF2": -2.92, "vdW-DF2": -1.8}}, "log10_of_the_desorption_rate_per_s": {"about": "Only an estimate, which takes the binding energy for the barrier. Its prefactor of 1e16 per second is assumed, and could be off by two or three powers of ten. Each 0.1 eV of error in the energy is about another, and r²SCAN+rVV10 mostly binds too strongly, so the true rate is probably higher, and may lie outside the range. A reaction may come first.", "150 °C": {"r²SCAN+rVV10": -8, "range_over_the_functionals": [-8, 7]}, "300 °C": {"r²SCAN+rVV10": -2, "range_over_the_functionals": [-2, 10]}}, "in_r²SCAN+rVV10": {"geometry": {"about": "A bond here is a distance within 0.4 Å of the sum of two covalent radii, or 0.3 Å with H.", "binding": "2 of its N are each bonded to 1 Ta of the surface; its Si is bonded to 2 Ta of the surface; 3 of its H are each bonded to 1 Ta of the surface; 3 of its C are each bonded to 1 Ta of the surface.", "bonds_to_the_surface": {"adsorbate N (which had bonds to 2 C and 1 Si) to surface Ta (which had 3 N among its neighbours)": {"ang": [2.24, 2.25], "bond_index_ICOBI": [0.48, 0.48]}, "adsorbate Si (which had bonds to 2 C and 2 N) to surface Ta (which had 3 N among its neighbours)": {"ang": [2.81, 3.01], "bond_index_ICOBI": [0.33, 0.17]}, "adsorbate H (which had bonds to 1 C) to surface Ta (which had 3 N among its neighbours)": {"ang": [2.12, 2.15, 2.17], "bond_index_ICOBI": [0.09, 0.08, 0.07]}, "adsorbate C (which had bonds to 3 H and 1 Si) to surface Ta (which had 3 N among its neighbours)": {"ang": [2.67], "bond_index_ICOBI": [0.18]}, "adsorbate C (which had bonds to 3 H and 1 N) to surface Ta (which had 3 N among its neighbours)": {"ang": [2.81, 2.83], "bond_index_ICOBI": [0.11, 0.1]}}, "height_of_its_lowest_N_over_the_outermost_Ta_ang": 2.24, "its_most_changed_bonds_free_and_adsorbed_ang": {"Si–N": [[1.724, 2.004], [1.724, 1.997]], "Si–C": [[1.871, 1.923], [1.871, 1.914]], "C–H": [[1.092, 1.131], [1.091, 1.123], [1.098, 1.124], [1.089, 1.102]]}, "largest_move_in_the_slab_but_for_H_ang": {"Ta": 0.1}, "shortest_distance_to_its_periodic_images_ang": 3.03}, "parts_of_the_energy_eV": {"straining_the_slab": 0.29, "straining_the_adsorbate": 4.03, "between_its_periodic_images_without_the_slab": -0.05, "joining_the_two_in_those_shapes": -6.32}, "rVV10's_term_within_the_whole_eV": -1.08, "bader_charges_e": {"net_on_the_adsorbate's_atoms": -1.14, "at_its_closest_bonds_before_and_after": {"adsorbate N (which had bonds to 2 C and 1 Si)": [-1.53, -1.4], "adsorbate H (which had bonds to 1 C)": [0.0, -0.04], "adsorbate Si (which had bonds to 2 C and 2 N)": [3.09, 1.99], "adsorbate C (which had bonds to 3 H and 1 Si)": [-0.73, -0.78]}}, "dipole_of_the_free_adsorbate_debye": 0.06, "work_function_clean_and_covered_eV": [5.23, 3.45], "d_band_centre_of_the_clean_site_from_the_fermi_level_eV": {"Ta": 1.42}, "other_relaxed_structures": [{"binding": "2 of its N are each bonded to 1 Ta of the surface; 1 of its H is bonded to 1 Ta of the surface; 1 of its C is bonded to 1 Ta of the surface.", "closest_bonds": ["adsorbate N (which had bonds to 2 C and 1 Si) to surface Ta (which had 3 N among its neighbours), 2.33 Å", "adsorbate N (which had bonds to 2 C and 1 Si) to surface Ta (which had 3 N among its neighbours), 2.34 Å"], "energy_from_the_same_zero_eV": -1.94}], "structure": {"about": "In Å, from the slab's nearest atom, with z along the outward normal.", "cell_ang": [[10.15, 0.0, 0.0], [-5.075, 8.79, 0.0], [0.0, 0.0, 30.0]], "adsorbate": ["Si -1.93 0.00 2.32", "C -2.52 0.00 4.13", "H -2.11 -0.88 4.64", "H -2.12 0.88 4.64", "H -3.60 -0.01 4.29", "C -0.04 0.01 2.67", "H 0.18 0.89 3.27", "H 0.83 0.00 1.95", "H 0.18 -0.86 3.29", "C -3.41 2.45 2.92", "N -2.24 1.97 2.18", "C -1.12 2.84 2.52", "H -4.24 1.76 2.82", "H -3.18 2.59 3.99", "H -3.73 3.43 2.52", "H -0.17 2.50 2.03", "H -0.87 2.79 3.59", "H -1.33 3.89 2.29", "C -3.40 -2.47 2.93", "N -2.23 -1.98 2.18", "C -1.11 -2.83 2.55", "H -4.24 -1.78 2.81", "H -3.17 -2.58 3.99", "H -3.71 -3.45 2.53", "H -0.16 -2.50 2.05", "H -1.30 -3.89 2.34", "H -0.86 -2.74 3.62"], "nearest_atoms_of_the_slab": ["Ta 0.00 0.00 0.00", "Ta -0.02 2.96 -0.07", "Ta -0.02 -2.95 -0.07", "Ta -2.61 1.47 0.03", "Ta -2.60 -1.47 0.03", "Ta -2.62 4.45 -0.10", "Ta -2.61 -4.45 -0.10", "Ta -5.15 2.93 -0.08", "Ta 2.51 -1.46 -0.09", "Ta 2.51 1.46 -0.09", "Ta -5.14 -2.93 -0.09", "Ta -5.12 0.00 -0.08", "N 0.79 1.46 -1.52", "N 0.79 -1.46 -1.52", "N -1.73 0.00 -1.47", "N -1.74 -2.93 -1.53", "N -1.75 2.94 -1.53"]}}, "as_the_other_functionals_relaxed_it": {"rev-vdW-DF2": {"lattice_longer_by_percent": 0.3, "binding": "2 of its N are each bonded to 1 Ta of the surface; 3 of its H are each bonded to 1 Ta of the surface; 1 of its C is bonded to 1 Ta of the surface; its Si is bonded to 1 Ta of the surface.", "bond_from_its_N_to_Ta_ang": 2.26}, "vdW-DF2": {"lattice_longer_by_percent": 2.7, "binding": "2 of its N are each bonded to 1 Ta of the surface.", "bond_from_its_N_to_Ta_ang": 2.67}}, "orbital_levels_from_the_vacuum_eV": {"about": "An empty level within 1.2 eV of the vacuum is left out.", "r²SCAN+rVV10": {"free_adsorbate": {"highest_filled": -4.92}}}, "runs_below": "They are those on the slab with its adsorbate, and any that ran out of memory. The references' had like inputs, and are left out with their warnings. The first steps were stopped after six on purpose, which the DFT code can call a failure.", "run_times": ["relaxations with a learned potential, and not DFT (111 atoms): 49 s on one shared H100.", "search for poses with the learned potential PET-MAD-S 1.6.0 and D3 (111 atoms): 995 s on 16 vCPUs (Intel Xeon).", "r²SCAN+rVV10 first steps from several poses in the DFT code, 3 runs (111 atoms): 1,008 to 3,635 s each on 8 vCPUs (AMD EPYC, Intel Xeon).", "r²SCAN+rVV10 relaxation, 5 runs (111 atoms): 338 to 3,863 s each on 8 vCPUs (AMD EPYC, Intel Xeon).", "run in the DFT code that needed more memory, 2 runs: 762 to 1,157 s each on 8 vCPUs (AMD EPYC).", "r²SCAN+rVV10 single point (111 atoms): 570 s on 16 vCPUs (AMD EPYC).", "r²SCAN+rVV10 single point, 2 runs (111 atoms): 711 to 985 s each on 8 vCPUs (AMD EPYC).", "rev-vdW-DF2 relaxation, 2 runs (111 atoms): 308 to 1,120 s each on 8 vCPUs (AMD EPYC, Intel Xeon).", "rev-vdW-DF2 single point, 2 runs (111 atoms): 188 to 237 s each on 8 vCPUs (AMD EPYC).", "vdW-DF2 relaxation, 2 runs (111 atoms): 724 to 3,729 s each on 8 vCPUs (AMD EPYC, Intel Xeon).", "vdW-DF2 single point, 2 runs (111 atoms): 201 to 638 s each on 8 vCPUs (AMD EPYC, Intel Xeon)."]}